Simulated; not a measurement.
{"formula": "BiHfSbO6", "space_group": "P-31c", "property": "electric field gradients and quadrupole couplings", "method": {"name": "r²SCAN", "program": "dft", "known_error": "In our tests on 74 crystals, 83 quadrupole couplings of various elements lay typically 10% from the measured ones, and within 25% four times in five, though small ones can be far off."}, "notes": ["The gradients are for atoms at rest. Vzz is the tensor's principal value of largest size. A coupling is the size of eQVzz/h, for the isotope's tabulated quadrupole moment Q (Stone, IAEA, INDC(NDS)-0833, 2021, and for Bi arXiv:2503.19488). The gradients are calculated with harder PAW data than usual, which can change the gradients at elements other than Bi by about a tenth.", "Spin–orbit coupling is left out, which can move the gradients at and beside Bi, Hf and Sb. In our tests it moved some heavy elements' by next to nothing, and Bi's in Bi₂Se₃ by over half.", "The remaining notes are on the crystal's structure and ground state.", "With spin–orbit coupling a gap in r²SCAN is usually too narrow, so it needn't be nearer the real one than the gap without."], "values": {"sites": {"Bi": {"Vzz_1e21_V_per_m2": -4.22, "asymmetry": 0.0, "Vzz_axis": "along c", "isotope": "209Bi", "quadrupole_coupling_size_MHz": 43.1, "highest_NQR_line_MHz": 7.18}, "Hf": {"Vzz_1e21_V_per_m2": 15.0, "asymmetry": 0.0, "isotope": "177Hf", "quadrupole_coupling_size_MHz": 1225, "highest_NQR_line_MHz": 262}, "Sb": {"Vzz_1e21_V_per_m2": 3.31, "asymmetry": 0.0, "isotope": "121Sb", "quadrupole_coupling_size_MHz": 43.5, "highest_NQR_line_MHz": 13.0}, "O": {"Vzz_1e21_V_per_m2": 7.68, "asymmetry": 0.61, "isotope": "17O", "quadrupole_coupling_size_MHz": 4.75, "highest_NQR_line_MHz": 1.34}}}, "structure": {"cell": {"a": 5.406, "c": 9.839}, "sites": [["Bi", "2b", 0, 0, 0], ["Hf", "2c", "1/3", "2/3", 0.25], ["Sb", "2d", "2/3", "1/3", 0.25], ["O", "12i", 0.0133, 0.3714, 0.6392]], "relaxed_in": "r²SCAN", "starting_structure": "a calculated one from the Alexandria database"}, "ground_state": {"method": "r²SCAN", "program": "dft", "energy_above_hull_meV_per_atom": 78, "magnetic_order": "none"}, "notes_on_the_results": {"notes": ["By Löwdin's projections, Bi's p orbital along the axis of Vzz holds 0.49 electrons, and the two across it 0.47 each on average. These counts move charge from anions to cations, so they compare only between sites with like neighbours, and to about 0.03 electron. In our tests an imbalance of under 0.2 electron followed the gradient poorly.", "The remaining notes are on the crystal's structure and ground state.", "Without spin–orbit coupling, a wide gap in r²SCAN of an oxide of Bi is typically within about 10% of the measured edge of absorption."]}, "run_times": {"this_property": ["r²SCAN single point with electric field gradients (18 atoms, 196 k-points, 800 eV cutoff): 50 s on 4 vCPUs (AMD EPYC).", "r²SCAN single point (18 atoms, 196 k-points): 23 s on 4 vCPUs (AMD EPYC).", "Together these used 4.9 vCPU-minutes."]}}